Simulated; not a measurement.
{"material": "amorphous SiO₂/largely crystalline HfO₂ with an oxide layer of 75% Ge and 25% Pr", "family": "dipole layers between amorphous silica and largely crystalline hafnia", "design": {"dopant": "Ge", "codopant": "Pr", "share": 25}, "added_cations_1e14_per_cm2": {"Ge": 5.44, "Pr": 1.81}, "method": "Learned potentials made this structure. NEP89 quenched the two films, and PET-MAD relaxed them, and then, with every mass set to 25 u, melted the middle of the stack at 5000 K, held it at 3200 K for 4.5 ps, cooled it to 1400 K in 9 ps and then to 100 K, and relaxed it. r²SCAN in our DFT code at 500 eV (PAW, Γ point, dipole correction) then relaxed it for up to 12 steps, towards 0.12 eV/Å. Atoms tagged 0 stayed where the potentials put them, and those tagged 2 moved as one body. The undoped stacks' and crystalline oxides' values were calculated beforehand in our DFT code, with the same PAW files. A threshold shift is the vacuum step of a blank, which is the same stack with a layer of HfO₂, less this stack's. The learned potential is poor for open 4f shells, so it melted La in place of Pr, and only the DFT relaxation tells the two apart. There Pr is trivalent, with its 4f electrons held in the core, so their levels are left out of the gap.", "check_against_measurements": "This method missed its check: for six elements, differences between mean shifts were 0.32 V off, where 0.25 was allowed and predicting no change gives 0.44. That supports a large change's direction, and not its size. The other quantities are unchecked. No measured shift was compared for Ge. No measured shift was compared for Pr.", "limits": "There is no silicon channel, gate metal or fixed charge, and the layer was put at the interface by hand. The potentials have no explicit long-range electrostatics. PET-MAD's energies favour large dipoles more than r²SCAN's do, so it probably exaggerates differences between layers. The slab's free faces can set its gap. The melt's height is fixed by an assumed volume for each oxide, which the added thickness mostly repeats.", "note": "This is one small glass. Its step scatters from glass to glass by 0.6 to 1.2 V, depending on the layer, so only the mean of many is a prediction. A state's shares are as our DFT code divides it among the atoms, and another division would give other shares.", "caution": "Some of these results are doubtful; see the notes after them.", "zero_of_the_shifts": "The blank only adds HfO₂ to HfO₂, which should shift nothing, yet its vacuum step lies 0.26 ± 0.05 V from that of the stack with no layer, for an unknown cause. So the zero of these shifts is unsure by about that much, and those from the blank were mostly more negative than the measured ones. This layer's mean shift is negative from the blank and positive from the stack with no layer, so the calculation doesn't show which way it moves a threshold.", "threshold_shift_of_all_cells_V": {"mean": -0.194, "standard_error": 0.071, "cells": 126, "mean_from_the_stack_with_no_layer": 0.079}, "r2SCAN": {"vacuum_step_hafnia_less_silica_eV": -0.344, "slab_gap_eV": 3.532, "highest_filled_state_shares": {"Si": 0.0, "O": 0.96, "Hf": 0.04, "Pr": 0.0, "Ge": 0.0}, "lowest_empty_state_shares": {"Si": 0.04, "O": 0.59, "Hf": 0.06, "Pr": 0.11, "Ge": 0.2}, "threshold_shift_V": -0.922, "largest_force_left_eV_per_angstrom": 0.102, "dopants": {"Ge": {"effective_coordination_number": 4.17, "oxygen_bond_angstrom": 1.77, "share_of_its_oxygens_on_Si": 0.41, "share_of_its_oxygens_on_Hf": 0.55}, "Pr": {"effective_coordination_number": 5.66, "oxygen_bond_angstrom": 2.474, "share_of_its_oxygens_on_Si": 0.46, "share_of_its_oxygens_on_Hf": 0.54}}, "Si_O_Si_bridges": 41, "oxygens_on_one_Si": 14, "O_O_bonds": 0}, "structure_from_the_learned_potentials": {"cell_angstrom": [10.5, 10.5, 29.0], "elements": "Si O Si O O O O O O Si O O Si O O O Si O O O Si O O O Si O O O O O Si O Si Si Si Si Si Si O O O O O Si Si O O O Si O O Si O Si Si O O Si O Si O O O O Si O O O O O Si O O O O Hf O O O O Hf O O Hf O Hf Hf O O O O O Hf O Hf O Hf O Hf Hf Hf O Hf O Hf O Hf O Hf O O Hf O O Hf O Hf O O O O O O Hf Hf Hf Hf O O O O Hf O O O O O O O O O Hf O O Pr O O O O Ge Ge O O O O Ge Ge O O O Pr O O O Ge O Ge", "tags": "11010110011110111000000011111010111100011100100100101001100110111001000112222112122212121111211211121212221122211211221112111221122222221111221211111111111111111111111", "positions_angstrom": [[9.063, 5.783, 11.0], [7.724, 4.893, 11.188], [9.562, 9.841, 6.404], [0.076, 8.437, 13.574], [8.583, 8.67, 5.796], [10.437, 4.988, 10.828], [0.42, 2.888, 12.256], [3.155, 3.699, 7.959], [9.185, 4.072, 5.699], [3.612, 5.443, 11.376], [2.207, 0.518, 9.738], [10.314, 0.335, 11.165], [7.844, 8.03, 9.586], [2.905, 9.26, 7.691], [4.018, 9.224, 10.236], [6.066, 3.244, 9.942], [2.72, 9.503, 9.269], [1.441, 1.63, 7.394], [7.373, 2.01, 5.878], [2.531, 6.176, 7.409], [7.741, 3.559, 6.33], [5.068, 5.57, 7.688], [2.299, 7.861, 5.468], [6.284, 1.317, 8.15], [0.18, 2.636, 13.833], [1.263, 3.048, 9.705], [8.907, 6.797, 9.765], [5.099, 4.878, 11.792], [6.511, 0.838, 14.245], [8.574, 0.166, 7.42], [8.753, 0.283, 10.673], [7.752, 3.458, 7.986], [3.981, 9.796, 11.787], [7.102, 2.413, 9.032], [8.254, 3.596, 15.501], [6.385, 4.005, 11.335], [7.122, 0.737, 6.893], [2.515, 6.272, 5.791], [0.587, 4.054, 7.414], [3.354, 6.801, 12.21], [1.503, 3.184, 14.714], [3.55, 5.708, 9.785], [2.121, 0.061, 5.49], [1.067, 1.28, 5.826], [10.189, 6.887, 13.687], [4.037, 5.784, 5.314], [10.129, 0.573, 5.491], [1.412, 8.82, 10.062], [3.575, 5.255, 8.243], [0.416, 9.106, 6.915], [9.315, 9.998, 15.915], [7.108, 8.424, 6.494], [9.145, 6.635, 12.425], [5.492, 5.781, 6.128], [1.964, 9.177, 6.365], [8.644, 9.438, 9.816], [4.902, 0.655, 11.832], [1.657, 3.068, 8.131], [7.347, 8.009, 8.054], [1.029, 3.824, 11.098], [6.776, 7.886, 10.775], [6.373, 9.893, 6.335], [4.559, 2.676, 15.438], [2.452, 4.353, 11.671], [1.296, 10.256, 10.902], [0.985, 2.749, 5.116], [1.237, 5.369, 5.243], [8.241, 1.649, 9.944], [6.233, 7.219, 5.862], [6.572, 4.59, 5.802], [0.334, 4.105, 5.814], [9.151, 6.761, 14.98], [7.787, 7.474, 20.166], [2.222, 8.169, 22.063], [0.459, 3.236, 23.878], [3.971, 7.055, 22.35], [5.717, 5.649, 21.864], [0.391, 1.692, 20.227], [3.954, 1.504, 20.214], [7.475, 0.429, 23.815], [5.635, 0.947, 19.097], [3.967, 3.24, 23.876], [0.466, 0.426, 23.821], [3.965, 1.804, 22.352], [9.405, 3.531, 14.335], [0.471, 7.052, 22.356], [9.262, 5.866, 19.764], [7.463, 3.238, 23.874], [7.711, 4.644, 19.581], [0.224, 7.205, 20.307], [3.81, 0.75, 17.645], [7.038, 7.391, 17.492], [9.213, 4.388, 23.451], [2.384, 10.133, 12.163], [5.519, 4.668, 19.24], [2.209, 0.392, 21.866], [8.368, 9.704, 20.306], [3.412, 5.548, 14.472], [7.554, 0.341, 15.851], [2.213, 4.387, 23.452], [2.139, 1.1, 19.514], [5.715, 2.92, 22.056], [0.718, 8.209, 18.613], [3.964, 5.679, 23.818], [0.461, 1.802, 22.349], [3.977, 8.487, 23.878], [5.026, 4.566, 15.55], [2.121, 9.694, 18.797], [5.716, 4.389, 23.446], [7.471, 8.488, 23.876], [5.722, 8.172, 22.055], [2.972, 9.425, 16.834], [0.06, 4.494, 19.142], [9.214, 5.648, 21.871], [2.008, 4.794, 18.4], [8.72, 4.585, 16.749], [9.224, 9.64, 23.447], [9.224, 8.17, 22.063], [3.59, 4.323, 19.432], [2.91, 4.311, 16.535], [9.702, 9.641, 19.015], [0.476, 8.485, 23.884], [6.398, 9.445, 19.564], [2.937, 2.121, 16.378], [0.466, 9.84, 14.965], [7.466, 1.804, 22.345], [5.724, 9.637, 23.446], [6.092, 2.784, 18.73], [1.79, 2.489, 18.046], [5.718, 0.395, 21.864], [7.462, 5.681, 23.823], [7.471, 7.055, 22.351], [3.968, 0.429, 23.82], [2.212, 2.916, 22.066], [9.22, 0.395, 21.86], [2.207, 5.644, 21.868], [1.04, 8.72, 16.635], [5.08, 6.729, 19.586], [2.078, 6.752, 18.381], [6.518, 0.313, 17.43], [0.465, 5.677, 23.828], [2.222, 9.638, 23.452], [7.604, 1.138, 20.119], [9.213, 2.922, 22.058], [8.918, 2.679, 18.83], [0.774, 5.412, 16.424], [6.892, 8.935, 15.187], [0.006, 1.084, 14.07], [4.704, 8.794, 12.885], [1.841, 4.936, 15.075], [6.322, 7.763, 19.085], [9.609, 6.933, 17.956], [6.704, 2.842, 12.404], [0.861, 5.797, 13.789], [7.729, 0.095, 11.971], [6.385, 1.164, 12.599], [5.977, 7.86, 16.177], [6.893, 4.185, 14.922], [2.927, 8.35, 14.93], [2.186, 0.403, 15.618], [7.078, 8.2, 12.942], [4.657, 8.432, 17.121], [5.456, 6.841, 14.723], [8.286, 2.212, 16.335], [3.794, 7.339, 13.852], [5.466, 5.129, 17.323], [9.637, 6.037, 16.489]]}, "structure_after_r2SCAN": {"cell_angstrom": [10.5, 10.5, 29.0], "elements": "Si O Si O O O O O O Si O O Si O O O Si O O O Si O O O Si O O O O O Si O Si Si Si Si Si Si O O O O O Si Si O O O Si O O Si O Si Si O O Si O Si O O O O Si O O O O O Si O O O O Hf O O O O Hf O O Hf O Hf Hf O O O O O Hf O Hf O Hf O Hf Hf Hf O Hf O Hf O Hf O Hf O O Hf O O Hf O Hf O O O O O O Hf Hf Hf Hf O O O O Hf O O O O O O O O O Hf O O Pr O O O O Ge Ge O O O O Ge Ge O O O Pr O O O Ge O Ge", "tags": "11010110011110111000000011111010111100011100100100101001100110111001000112222112122212121111211211121212221122211211221112111221122222221111221211111111111111111111111", "positions_angstrom": [[9.022, 5.812, 10.955], [7.694, 4.903, 11.132], [9.562, 9.841, 6.404], [-0.083, 8.533, 13.511], [8.583, 8.67, 5.796], [10.413, 5.048, 10.78], [0.287, 2.954, 12.218], [3.155, 3.699, 7.959], [9.185, 4.072, 5.699], [3.575, 5.429, 11.374], [2.13, 0.522, 9.712], [10.251, 0.33, 11.175], [7.795, 8.046, 9.598], [2.905, 9.26, 7.691], [3.968, 9.251, 10.22], [6.02, 3.278, 9.894], [2.67, 9.512, 9.262], [1.441, 1.63, 7.394], [7.373, 2.01, 5.878], [2.531, 6.176, 7.409], [7.741, 3.559, 6.33], [5.068, 5.57, 7.688], [2.299, 7.861, 5.468], [6.284, 1.317, 8.15], [-0.016, 2.715, 13.79], [1.24, 3.071, 9.699], [8.879, 6.829, 9.729], [5.067, 4.869, 11.785], [6.311, 1.021, 14.265], [8.574, 0.166, 7.42], [8.674, 0.284, 10.729], [7.752, 3.458, 7.986], [3.925, 9.83, 11.768], [7.08, 2.422, 9.036], [8.014, 3.69, 15.398], [6.358, 4.011, 11.3], [7.122, 0.737, 6.893], [2.515, 6.272, 5.791], [0.587, 4.054, 7.414], [3.32, 6.791, 12.193], [1.296, 3.258, 14.672], [3.528, 5.694, 9.782], [2.121, 0.061, 5.49], [1.067, 1.28, 5.826], [10.058, 6.979, 13.637], [4.037, 5.784, 5.314], [10.129, 0.573, 5.491], [1.36, 8.824, 10.044], [3.575, 5.255, 8.243], [0.416, 9.106, 6.915], [9.099, 10.09, 15.896], [7.108, 8.424, 6.494], [9.044, 6.682, 12.365], [5.492, 5.781, 6.128], [1.964, 9.177, 6.365], [8.559, 9.466, 9.836], [4.841, 0.69, 11.787], [1.657, 3.068, 8.131], [7.347, 8.009, 8.054], [0.973, 3.859, 11.083], [6.71, 7.871, 10.755], [6.373, 9.893, 6.335], [4.331, 2.727, 15.451], [2.399, 4.359, 11.677], [1.23, 10.26, 10.887], [0.985, 2.749, 5.116], [1.237, 5.369, 5.243], [8.181, 1.654, 9.985], [6.233, 7.219, 5.862], [6.572, 4.59, 5.802], [0.334, 4.105, 5.814], [8.96, 6.876, 14.884], [7.417, 7.498, 20.079], [1.813, 8.171, 21.991], [0.05, 3.238, 23.806], [3.562, 7.058, 22.277], [5.307, 5.651, 21.792], [-0.024, 1.708, 20.157], [3.558, 1.515, 20.15], [7.066, 0.431, 23.742], [5.273, 0.953, 19.09], [3.558, 3.242, 23.804], [0.056, 0.429, 23.748], [3.555, 1.807, 22.279], [9.199, 3.619, 14.265], [0.062, 7.055, 22.284], [8.913, 5.896, 19.676], [7.054, 3.241, 23.802], [7.331, 4.708, 19.547], [-0.154, 7.239, 20.242], [3.631, 0.753, 17.547], [6.765, 7.423, 17.422], [8.804, 4.39, 23.379], [2.324, 10.16, 12.137], [5.16, 4.693, 19.282], [1.8, 0.394, 21.794], [8.017, 9.702, 20.235], [3.218, 5.634, 14.518], [7.335, 0.428, 15.846], [1.804, 4.39, 23.379], [1.726, 1.107, 19.503], [5.306, 2.922, 21.984], [0.431, 8.229, 18.562], [3.554, 5.682, 23.745], [0.052, 1.804, 22.277], [3.568, 8.49, 23.806], [4.812, 4.598, 15.55], [1.832, 9.727, 18.724], [5.307, 4.392, 23.373], [7.061, 8.49, 23.804], [5.312, 8.174, 21.982], [2.73, 9.472, 16.787], [-0.333, 4.499, 19.048], [8.805, 5.65, 21.798], [1.661, 4.779, 18.391], [8.4, 4.715, 16.636], [8.815, 9.643, 23.375], [8.815, 8.172, 21.99], [3.229, 4.344, 19.447], [2.639, 4.354, 16.544], [9.394, 9.646, 18.994], [0.066, 8.487, 23.811], [6.014, 9.459, 19.496], [2.701, 2.161, 16.365], [0.232, 9.925, 14.937], [7.057, 1.806, 22.273], [5.314, 9.64, 23.374], [5.758, 2.805, 18.779], [1.533, 2.489, 18.018], [5.309, 0.398, 21.792], [7.053, 5.683, 23.751], [7.062, 7.058, 22.278], [3.558, 0.431, 23.747], [1.803, 2.918, 21.994], [8.81, 0.397, 21.787], [1.798, 5.646, 21.796], [0.813, 8.726, 16.558], [4.729, 6.749, 19.49], [1.744, 6.74, 18.39], [6.411, 0.45, 17.482], [0.056, 5.679, 23.756], [1.813, 9.64, 23.379], [7.23, 1.141, 20.095], [8.804, 2.925, 21.985], [8.388, 2.73, 18.758], [0.491, 5.446, 16.373], [6.661, 9.06, 15.123], [-0.216, 1.165, 14.024], [4.62, 8.819, 12.86], [1.632, 5.0, 15.08], [5.963, 7.79, 18.986], [9.312, 7.005, 17.878], [6.72, 2.828, 12.319], [0.715, 5.887, 13.764], [7.652, 0.074, 12.03], [6.307, 1.178, 12.595], [5.763, 7.968, 16.107], [6.649, 4.261, 14.794], [2.78, 8.439, 14.862], [1.928, 0.456, 15.596], [6.942, 8.081, 12.96], [4.436, 8.491, 17.073], [5.308, 6.902, 14.673], [8.045, 2.328, 16.272], [3.651, 7.384, 13.836], [5.219, 5.087, 17.337], [9.378, 6.122, 16.411]]}, "notes_on_the_results": {"known_limit": "Where our DFT code holds a lanthanide's 4f shell in the core, it uses pslibrary's PAW files with an added f projector. That projector was set by agreement with VASP, so a repeat in VASP isn't wholly independent. "}, "run_times": ["melt and quench of 2 cells with the learned potential PET-MAD, 64 runs (167 atoms): 2,354 to 7,652 s each on 4 vCPUs (AMD EPYC, Intel Xeon).", "r²SCAN relaxation in our DFT code, 128 runs (167 atoms): 115 to 1,089 s each on 16 vCPUs (AMD EPYC, Intel Xeon).", "HSE06 single point in our DFT code, 4 runs (167 atoms): 449 to 905 s each on 16 vCPUs (AMD EPYC, Intel Xeon)."]}